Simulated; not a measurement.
{"material": "amorphous Si₆₃Ca₃₇ oxide", "family": "silicate glasses and oxynitrides", "design": {"base": "Si", "second": "Ca", "second_percent": 37, "third": null, "third_percent": 0, "fourth": null, "fourth_percent": 0, "nitrogen": 0}, "nominal_atomic_percent": {"Ca": 14.07, "O": 61.98, "Si": 23.95}, "method": "One cell of this glass, which learned potentials quenched from the melt and DFT then relaxed. One cell's values scatter about the glass's. Springs kept the hot anions from pairing. So fast a quench leaves more disorder than a real glass has, and the composition may really crystallise or unmix. VASP then calculated the cells in r²SCAN+rVV10 at one k-point, without spin. A learned potential proposes how the ions follow a strain or a field, and directions in which it slides are pinned. That can leave one cell's modulus a fifth too high. The moduli are Voigt's averages, an upper bound. Neighbours are counted within 1.32 times the cation's usual distance to its three nearest anions, and their means are over the cations. The mean bond length averages each kind of bond's median. The formation energy is from the elements' crystals and molecules, with no correction. The electrons' responses are plain r²SCAN's. The spectrum is of independent electrons on a finer mesh, with the empty bands raised by HSE06's shift. Tauc's line is fitted where α is 30,000 to 200,000 per cm, and no gap is given where it ends well below the cells' lowest transitions. The index is at 633 nm, from ε∞ in a finite field, with that spectrum's dispersion.", "check_against_measurements": {"summary": "Against measurements on dense films and bulk glasses of oxides and oxynitrides, this method's mean error, and its root-mean-square error in a change, were: density 1% low and 5% (45 cases); Young's modulus 18% low and 21% (29 cases); index 1% high and 3% (34 cases); dielectric constant κ 3% low and 37% (76 cases); Tauc gap 13% low and 23% (31 cases, and 1 with no value). Over amorphous materials of all sorts, they were 1% high and 2% for 50 bond lengths, and 1% high and 13% for 53 coordination numbers. No formation energy or thermal conductivity was compared.", "properties": {"density": {"bar": "met", "least_change_taken_as_resolved": "12%"}, "Young's modulus": {"bar": "missed, with an error in a change of 21% (23% among films), against a bar of 11% and 64% for predicting no change", "least_change_taken_as_resolved": "26%"}, "refractive index": {"bar": "missed, with an error in a change of 4.1% among films, against a bar of 3.5% and 19% for predicting no change", "least_change_taken_as_resolved": "7%"}, "dielectric constant κ": {"bar": "missed, with an error in a change of 37% (45% among films), against a bar of 15% and 90% for predicting no change", "least_change_taken_as_resolved": "57%"}, "Tauc gap": {"bar": "missed, with an error in a change of 23%, against a bar of 9% and 39% for predicting no change", "least_change_taken_as_resolved": "26%"}, "mean bond length": {"bar": "missed, with an error in a change of 2.7% among films, against a bar of 2% and 22% for predicting no change", "least_change_taken_as_resolved": "4%"}, "mean coordination number": {"bar": "missed, with an error in a change of 13% (15% among films), against a bar of 10% and 69% for predicting no change", "least_change_taken_as_resolved": "17%"}}}, "atoms_in_the_cell": {"Ca": 14, "O": 62, "Si": 24}, "density_g_per_cm3": 2.687, "youngs_modulus_gpa": 58.06, "mean_coordination": 4.842, "mean_bond_length_angstrom": 1.996, "formation_energy_ev_per_atom": -3.135, "static_dielectric_constant": 7.252, "refractive_index": 1.598, "tauc_gap_ev": 6.586, "bulk_modulus_gpa": 38.753, "shear_modulus_gpa": 23.218, "electronic_dielectric_constant": 2.517, "hse06_gap_between_levels_at_gamma_ev": 5.826, "failures": [], "structure_from_the_learned_potential": {"cubic_cell_side_angstrom": 11.177, "positions_angstrom": {"Ca": [[9.289, 5.643, 5.007], [3.526, 1.231, 2.662], [5.487, 10.289, 6.653], [4.614, 7.171, 3.958], [8.895, 2.215, 5.034], [9.238, 3.068, 10.927], [1.148, 7.012, 3.354], [7.782, 9.186, 9.377], [6.363, 10.3, 3.169], [4.195, 5.341, 9.049], [6.971, 1.582, 8.452], [11.082, 9.412, 10.363], [5.004, 2.683, 11.101], [8.779, 8.092, 1.378]], "O": [[4.863, 1.159, 7.336], [4.661, 9.507, 11.015], [1.866, 3.788, 5.582], [11.144, 7.425, 8.707], [5.632, 1.062, 1.58], [2.2, 7.793, 7.585], [0.864, 2.954, 0.44], [1.692, 3.458, 3.019], [5.273, 4.908, 11.025], [8.784, 7.981, 5.525], [9.085, 5.891, 8.388], [1.716, 0.606, 1.575], [7.226, 5.662, 1.71], [3.085, 5.524, 3.834], [7.435, 3.077, 1.465], [10.357, 0.378, 3.473], [7.428, 1.516, 10.776], [1.689, 5.296, 1.076], [3.972, 2.936, 4.351], [3.905, 9.532, 8.582], [1.045, 5.265, 7.523], [8.428, 0.878, 6.921], [0.337, 5.952, 5.108], [6.952, 8.473, 7.436], [4.331, 3.144, 8.993], [8.164, 0.599, 2.127], [8.393, 3.324, 8.823], [9.745, 7.097, 3.222], [10.89, 1.229, 8.016], [7.169, 9.53, 0.612], [4.466, 5.935, 6.838], [10.555, 10.956, 5.989], [9.26, 7.783, 10.365], [6.533, 1.795, 4.449], [5.998, 3.843, 5.98], [8.474, 9.42, 3.325], [9.607, 10.22, 8.551], [3.381, 3.09, 1.182], [10.787, 5.568, 10.511], [5.923, 4.215, 3.393], [7.828, 5.203, 10.479], [3.129, 9.844, 6.239], [1.398, 10.274, 8.308], [10.958, 9.058, 4.295], [6.535, 5.167, 8.153], [4.047, 0.72, 9.847], [0.82, 0.607, 10.269], [4.225, 10.735, 4.072], [2.283, 1.621, 8.162], [10.102, 9.946, 1.168], [0.807, 7.687, 0.464], [2.742, 8.463, 4.016], [2.046, 6.203, 9.718], [6.165, 8.725, 4.996], [6.927, 6.285, 5.759], [8.56, 4.09, 3.603], [1.603, 10.913, 4.437], [10.349, 3.827, 6.007], [6.245, 7.309, 10.993], [5.362, 8.342, 2.162], [6.169, 10.638, 9.015], [10.308, 1.308, 0.991]], "Si": [[7.133, 1.429, 1.178], [3.884, 1.709, 8.453], [2.934, 9.938, 4.578], [4.743, 10.419, 9.69], [6.549, 5.755, 0.204], [5.615, 3.082, 4.57], [0.558, 4.653, 6.033], [0.019, 10.647, 4.553], [5.892, 5.328, 6.628], [1.96, 3.712, 1.423], [5.811, 8.689, 0.68], [2.592, 9.355, 7.668], [7.339, 4.259, 2.61], [2.702, 4.031, 4.219], [9.966, 6.635, 9.534], [1.32, 6.636, 8.275], [1.078, 0.7, 8.657], [9.781, 0.152, 7.405], [7.185, 7.94, 5.97], [0.747, 1.311, 0.589], [9.449, 8.428, 4.083], [1.053, 6.233, 11.091], [9.715, 0.08, 1.968], [7.942, 4.83, 8.871]]}}, "structure_relaxed_by_dft": {"cubic_cell_side_angstrom": 11.124, "positions_angstrom": {"Ca": [[9.236, 5.577, 4.946], [3.52, 1.194, 2.623], [5.486, 10.253, 6.635], [4.608, 7.119, 3.963], [8.87, 2.124, 4.951], [9.234, 3.029, 10.824], [1.143, 6.982, 3.314], [7.731, 9.187, 9.369], [6.367, 10.317, 3.214], [4.167, 5.372, 8.957], [6.914, 1.616, 8.368], [11.05, 9.375, 10.342], [4.998, 2.737, 11.047], [8.686, 8.071, 1.401]], "O": [[4.808, 1.177, 7.271], [4.615, 9.506, 11.007], [1.866, 3.747, 5.589], [11.085, 7.422, 8.683], [5.602, 1.04, 1.525], [2.195, 7.736, 7.542], [0.885, 2.927, 0.423], [1.657, 3.403, 3.025], [5.206, 4.968, 10.957], [8.77, 7.94, 5.539], [9.026, 5.901, 8.336], [1.718, 0.556, 1.555], [7.17, 5.638, 1.717], [3.083, 5.466, 3.802], [7.357, 3.061, 1.383], [10.333, 0.393, 3.465], [7.454, 1.466, 10.675], [1.661, 5.266, 1.101], [3.951, 2.873, 4.346], [3.857, 9.478, 8.584], [0.989, 5.222, 7.506], [8.337, 0.816, 6.861], [0.335, 5.898, 5.071], [6.91, 8.38, 7.459], [4.315, 3.172, 8.935], [8.136, 0.635, 2.139], [8.36, 3.324, 8.752], [9.673, 7.066, 3.212], [10.786, 1.245, 7.979], [7.132, 9.587, 0.643], [4.44, 5.888, 6.714], [10.511, 10.899, 5.967], [9.199, 7.772, 10.349], [6.497, 1.688, 4.428], [6.012, 3.763, 5.955], [8.467, 9.43, 3.356], [9.569, 10.152, 8.521], [3.389, 3.088, 1.21], [10.717, 5.546, 10.466], [5.901, 4.127, 3.382], [7.769, 5.191, 10.422], [3.156, 9.772, 6.209], [1.375, 10.241, 8.214], [10.94, 9.006, 4.281], [6.481, 5.148, 8.1], [3.988, 0.759, 9.792], [0.82, 0.595, 10.199], [4.234, 10.688, 4.052], [2.236, 1.663, 8.098], [10.054, 9.882, 1.176], [0.811, 7.656, 0.493], [2.744, 8.415, 3.981], [2.026, 6.166, 9.68], [6.163, 8.685, 5.003], [6.922, 6.229, 5.71], [8.539, 4.011, 3.535], [1.628, 10.874, 4.43], [10.278, 3.769, 5.962], [6.268, 7.348, 10.972], [5.383, 8.325, 2.2], [6.111, 10.62, 8.969], [10.269, 1.293, 0.98]], "Si": [[7.108, 1.389, 1.122], [3.837, 1.744, 8.392], [2.949, 9.884, 4.557], [4.69, 10.402, 9.664], [6.508, 5.774, 0.206], [5.592, 2.99, 4.555], [0.541, 4.601, 6.01], [0.046, 10.598, 4.538], [5.873, 5.267, 6.558], [1.952, 3.687, 1.438], [5.788, 8.715, 0.717], [2.578, 9.302, 7.627], [7.297, 4.206, 2.565], [2.689, 3.98, 4.214], [9.896, 6.631, 9.501], [1.29, 6.599, 8.236], [1.047, 0.714, 8.586], [9.708, 0.134, 7.37], [7.171, 7.884, 5.98], [0.758, 1.286, 0.574], [9.419, 8.395, 4.095], [1.04, 6.203, 11.056], [9.672, 0.077, 1.97], [7.894, 4.828, 8.815]]}}, "run_times": ["melt and quench on the learned potential PET-MAD-S 1.6, 6 runs (100 atoms): 3,777 to 4,693 s each on 4 vCPUs (Intel Xeon).", "r²SCAN+rVV10 relaxation in VASP, 6 runs (100 atoms): 289 to 937 s each on 16 vCPUs (AMD EPYC, Intel Xeon).", "r²SCAN response to a field in VASP, 4 runs (100 atoms): 922 to 1,825 s each on 16 vCPUs (AMD EPYC, Intel Xeon).", "r²SCAN+rVV10 force constants in VASP, 4 runs (100 atoms): 469 to 948 s each on 16 vCPUs (AMD EPYC, Intel Xeon).", "r²SCAN+rVV10 elastic constants in VASP, 6 runs (100 atoms): 632 to 1,237 s each on 16 vCPUs (AMD EPYC, Intel Xeon).", "HSE06 levels in VASP, 4 runs (100 atoms): 163 to 268 s each on 16 vCPUs (AMD EPYC, Intel Xeon).", "r²SCAN optical spectrum in VASP, 4 runs (100 atoms): 500 to 573 s each on 16 vCPUs (Intel Xeon)."]}